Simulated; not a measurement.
{"property": "the formation energy and dipole of a step, from a vicinal face", "crystal": "fcc Ir", "terrace": "(111)", "step": "the A step (close-packed, with a square microfacet)", "vicinal_face": "(335)", "PBEsol_sizes_ang": {"terraces' width": 8.61, "step's period": 2.71, "step's height": 2.21}, "series": ["The A step (close-packed, with a square microfacet) on Ir(111), by the terraces' width", "The A step (close-packed, with a square microfacet) between (111) terraces, on the (335) faces of fcc crystals, by the crystal"], "method": "Plane-wave PAW DFT in VASP 6.6.1, in r²SCAN+rVV10, PBEsol, RPBE and LDA, with the dataset Ir (made for PBE), a cutoff of 400 eV and 0.3 eV of first-order Methfessel–Paxton smearing, from which the energies are extrapolated to none. In rVV10, b is 11.95. PBEsol relaxed the atoms, keeping their symmetry, until no force passed 0.007 eV/Å, with rough real-space projectors and 33 k-points in the whole zone. Each method's energy is a single point on that structure, stretched to the method's own bulk lattice, on 168 k-points in PBEsol and as dense a mesh in the others. Each slab's energy includes a small correction for the truncation of its Ewald sum. The runs have no spin. There is no spin–orbit, zero-point or thermal term. No reconstruction was tried, though some real faces and edges have one.", "definitions": "A vicinal face is a regular staircase of terraces and steps, each one layer high. The step's energy is the face's energy less that of its terraces, for each period or length of step, so it includes the steps' interaction at this spacing. The terraces' part is read from a straight line through the energies of relaxed flat slabs of 4 to 12 layers, whose single points have 1681 k-points, at as many Ir atoms for the area projected on the terrace. That fit, and the mean that gives the terrace's work function, weight the thicker slabs more. The dipole is the fall in the work function from the flat terrace's, times the face's area for each period of step and the vacuum's permittivity, and is positive with its positive end outward. Each slab was cut from the bulk crystal with a centre of inversion, so that its two faces are alike, and no atom is held. Lengths are in Å, and atoms are listed from the outermost in. Neighbours are those within 3.25 Å as cut. An atom's move and the mean change in its distances to them are from the slab as cut. Its d centre is the mean energy of its filled d states, relative to the Fermi level.", "known_errors": "This method missed our check against 13 measured step energies, some of which are free energies at high temperature. r²SCAN+rVV10's median error was 17% (PBEsol 11%, LDA 14%, RPBE 41%), within our mark of 20%, but only 61% of clearly different pairs came in the right order, where we asked for 80%. Its eight values on Cu, Ag, Pt and Pb were all within 20%, and two on TiN(100) within 31%. On Nb(110) it was five times the measured value, whose surface probably held oxygen. Its dipoles were 28% under the measured one on Cu(111), and 76% under on Pt(111). In PBEsol tests, steps' energies on Cu(111), Cu(100), Ru(0001), Mo(110) and Ir(111) stayed within ±1.5% in slabs 16 to 24 Å thick. Al's were up to 17% higher at 18 Å than at 24 Å with a denser k-mesh and wider smearing, and their dipoles were up to 3.5 times as large, or of the other sign. From 24 to 36 Å, four of Al's then stayed within ±3%, though their dipoles still moved by 10 to 28%. One on Ir(110) varied by ±9% from 18 to 30 Å, one on Pb(100) by ±10% from 18 to 24 Å, and one on Pb(111) by ±13% from 18 to 36 Å. On wide terraces of Cu and Ag, a k-mesh 1.7 times as dense each way moved them by 1 to 3%. Relaxing in each method moved those on Cu, Ru, Mo and TiN(100) by at most 0.5%. None of 13 steps found a lower structure when shaken in a cell twice as long.", "step_energy_meV_per_period": {"r²SCAN+rVV10": 723, "PBEsol": 720, "RPBE": 590, "LDA": 741}, "step_energy_meV_per_ang": {"r²SCAN+rVV10": 265.6, "PBEsol": 265.4, "RPBE": 214.8, "LDA": 274.0}, "agreement": "The methods agree on its sign, and their range is 22% of their mean.", "changes_in_PBEsol's_energy_per_period_in_numerical_checks": {"a slab about 13 Å thick in place of 18": "+5 meV (1%)", "a k-mesh about 1.25 times as coarse each way": "+0 meV (0%)", "the two flat slabs of the nearest thicknesses in place of the line through all": "+2 meV (0%)"}, "trial_with_spin": "In r²SCAN+rVV10, on the relaxation's k-mesh and begun with 1 μB on each transition-metal atom, the thinner slab kept no moment over 0.05 μB.", "vicinal_face's_surface_energy_J_per_m2": {"r²SCAN+rVV10": 3.267, "PBEsol": 3.062, "RPBE": 2.383, "LDA": 3.212}, "vicinal_face's_work_function_eV": {"r²SCAN+rVV10": 5.43, "PBEsol": 5.44, "RPBE": 5.17, "LDA": 5.67}, "step_dipole_debye_per_period": {"r²SCAN+rVV10": 0.127, "PBEsol": 0.125, "RPBE": 0.12, "LDA": 0.119}, "change_in_PBEsol's_dipole_on_the_thinner_slab": "-0.002 debye (2%)", "in_PBEsol": {"missing_neighbours_per_period_beyond_the_terraces'": 2.0, "estimate_from_the_terrace's_energy_and_square_roots_of_neighbour_counts_meV_per_period": 792, "fall_in_the_step's_energy_by_relaxation_meV_per_period": 149, "slab": {"face": "(335)", "atoms": {"Ir": 30}, "thickness_in_the_terrace's_layers": 8.2, "cell_ang": [[2.712, 0.0, 0.0], [1.356, 8.892, 0.0], [0.0, 0.0, 29.0]], "upper_face's_atoms_that_lack_neighbours": ["Ir at 3.39 6.20 22.84; 7 neighbours; moved by +0.00 -0.11 -0.14; bonds -2.3%; d centre -2.85 eV", "Ir at 2.03 4.02 22.31; 9 neighbours; moved by +0.00 -0.01 -0.08; bonds -1.2%; d centre -3.27 eV", "Ir at 0.68 1.76 21.74; 9 neighbours; moved by +0.00 +0.01 -0.07; bonds -0.9%; d centre -3.22 eV", "Ir at 3.39 8.39 21.29; 10 neighbours; moved by +0.00 +0.01 +0.06; bonds +0.0%; d centre -3.28 eV"]}}, "terrace's_surface_energy_J_per_m2": {"r²SCAN+rVV10": 2.881, "PBEsol": 2.668, "RPBE": 2.066, "LDA": 2.805}, "terrace's_work_function_eV": {"r²SCAN+rVV10": 5.63, "PBEsol": 5.63, "RPBE": 5.35, "LDA": 5.86}, "bulk_lattices_ang": {"r²SCAN+rVV10": {"a": 3.848}, "PBEsol": {"a": 3.835}, "RPBE": {"a": 3.888}, "LDA": {"a": 3.826}}, "run_times": ["r²SCAN+rVV10 fit of a bulk lattice, in VASP (1 atoms): 113 s on 16 vCPUs (AMD EPYC).", "PBEsol fit of a bulk lattice, in VASP (1 atoms): 34 s on 16 vCPUs (AMD EPYC).", "RPBE fit of a bulk lattice, in VASP (1 atoms): 33 s on 16 vCPUs (AMD EPYC).", "LDA fit of a bulk lattice, in VASP (1 atoms): 56 s on 16 vCPUs (AMD EPYC).", "PBEsol relaxation of a slab, in VASP, 11 runs (4 to 30 atoms): 45 to 536 s each on 16 vCPUs (AMD EPYC, Intel Xeon).", "r²SCAN+rVV10 single point of a slab, in VASP, 11 runs (4 to 30 atoms): 92 to 3,471 s each on 16 vCPUs (AMD EPYC, Intel Xeon).", "PBEsol single point of a slab, in VASP, 16 runs (4 to 30 atoms): 43 to 1,558 s each on 16 vCPUs (AMD EPYC, Intel Xeon).", "RPBE single point of a slab, in VASP, 11 runs (4 to 30 atoms): 36 to 1,366 s each on 16 vCPUs (AMD EPYC, Intel Xeon).", "LDA single point of a slab, in VASP, 16 runs (4 to 30 atoms): 27 to 869 s each on 16 vCPUs (AMD EPYC, Intel Xeon)."]}